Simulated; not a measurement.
{"formula": "K2AgVS4", "space_group": "Fddd", "property": "Seebeck coefficient against doping and temperature", "of": {"carriers": "holes"}, "method": {"name": "Boltzmann equation at a constant relaxation time, on HSE06's bands with spin–orbit coupling", "program": "The DFT code and BoltzTraP2 26.3.1", "known_error": "In our only tests with gaps over 1 eV in r²SCAN, on three oxides and TiCoSb, whose gaps reach 2.2 eV, it fell short of all 14 measured coefficients, typically by a third. Our tests had bands that were fitted to HSE06's levels at fewer k-points. Our checks add no k-points between the lines that a note describes, so a value can occasionally be off by several times what they show, above all where many bands cross near an edge, as in a supercell."}, "notes": ["Each mass is that of one parabolic band with as many holes and the same conductivity or Seebeck coefficient.", "The values without an axis are for grains of all orientations side by side.", "While one sign of carrier conducts, the coefficient depends on how the relaxation time changes with energy, and not on its length. The second set of values has scattering in proportion to the density of states, which in doped crystals missed measurements by more, nearly always falling short, and sometimes had the wrong sign.", "Doping only moves the Fermi level in the static crystal's bands, which is crude at 10²¹ per cm³. Phonon drag and polarons are left out, and whether the crystal can be so doped or so heated isn't calculated.", "The remaining notes are on the crystal's structure and ground state.", "r²SCAN+rVV10 puts Cu's and Ag's filled d levels too high, so such a compound's gap is typically 0.6 to 1.1 eV too narrow, and can close."], "caution": "Some of these results are doubtful; see the notes after them.", "structure": {"origin_choice": 2, "cell": {"a": 5.765, "b": 12.811, "c": 21.943}, "sites": [["K", "16g", 0.125, 0.125, 0.443], ["Ag", "8a", 0.125, 0.125, 0.125], ["V", "8b", 0.125, 0.125, 0.625], ["S", "32h", 0.0787, 0.2733, 0.9332]], "relaxed_in": "r²SCAN+rVV10", "starting_structure": "a measured one from the Crystallography Open Database"}, "values": {"net_doping_per_cm3": [1e+18, 1e+19, 1e+20, 1e+21], "seebeck_coefficient_microvolt_per_K": {"300 K": [586, 389, 200, 63], "600 K": [682, 484, 290, 124], "900 K": [740, 542, 346, 164]}, "seebeck_coefficient_with_scattering_by_density_of_states_microvolt_per_K": {"300 K": [531, 334, 148, 21], "600 K": [620, 422, 228, 67], "900 K": [676, 478, 282, 107]}, "seebeck_coefficient_by_axis_microvolt_per_K": {"a": {"300 K": [595, 397, 210, 78], "600 K": [701, 503, 308, 140], "900 K": [758, 560, 364, 179]}, "b": {"300 K": [579, 381, 191, 25], "600 K": [654, 456, 260, 85], "900 K": [703, 505, 308, 125]}, "c": {"300 K": [567, 369, 177, 28], "600 K": [638, 440, 243, 63], "900 K": [681, 483, 285, 96]}}, "conductivity_over_relaxation_time_1e18_per_ohm_m_s": {"300 K": [0.023, 0.23, 2.2, 17], "600 K": [0.019, 0.19, 1.8, 15], "900 K": [0.016, 0.16, 1.6, 14]}, "conductivity_over_relaxation_time_by_axis_1e18_per_ohm_m_s": {"a": {"300 K": [0.04, 0.39, 3.9, 35], "600 K": [0.037, 0.37, 3.6, 34], "900 K": [0.034, 0.34, 3.4, 32]}, "b": {"300 K": [0.018, 0.18, 1.7, 9.9], "600 K": [0.013, 0.13, 1.3, 8.3], "900 K": [0.0096, 0.095, 0.92, 6.9]}, "c": {"300 K": [0.01, 0.1, 0.97, 4.5], "600 K": [0.0068, 0.067, 0.63, 3.7], "900 K": [0.0045, 0.045, 0.43, 2.8]}}, "fermi_level_below_the_valence_band_top_eV": {"300 K": [-0.11, -0.05, 0.02, 0.15], "600 K": [-0.29, -0.17, -0.04, 0.12], "900 K": [-0.48, -0.31, -0.12, 0.09]}, "conductivity_mass_in_electron_masses": {"300 K": [1.2, 1.2, 1.3, 1.7], "600 K": [1.5, 1.5, 1.5, 1.8], "900 K": [1.8, 1.8, 1.8, 2.0]}, "seebeck_mass_in_electron_masses": {"300 K": [2.1, 2.1, 2.1, 2.1], "600 K": [2.2, 2.2, 2.2, 2.3], "900 K": [2.3, 2.3, 2.3, 2.3]}, "highest_power_factor_over_relaxation_time_1e10_W_per_m_K2_s": {"300 K": 9.6, "600 K": 24, "900 K": 37}, "doping_at_that_power_factor_per_cm3": {"300 K": 2e+20, "600 K": 7e+20, "900 K": 1e+21}, "seebeck_coefficient_at_that_power_factor_microvolt_per_K": {"300 K": 147, "600 K": 142, "900 K": 164}, "gap_of_these_bands_eV": 2.32}, "ground_state": {"method": "r²SCAN+rVV10", "program": "dft", "energy_above_hull_meV_per_atom": 0, "magnetic_order": "none"}, "notes_on_the_results": {"notes": ["HSE06's levels were calculated at every k-point. A rough fit to them, from r²SCAN's bands, served only to choose the first of those k-points.", "The bands have a gap of 2.32 eV, against a gap of 1.53 eV in r²SCAN with spin–orbit coupling.", "Within 0.3 eV of their top, the valence bands have maxima at a point near k = (0.49, 0.01, 0.01) (2 valleys), at a point near k = (0.53, 0, 1) (2 valleys, 0.12 eV lower), at the zone-boundary point k = (0.5, 0.5, 0.5) (4 valleys, 0.19 eV lower) and at a point near k = (0.49, 0.6, 0.15) (4 valleys, 0.23 eV lower). Here k is in the reciprocal axes of the conventional cell. Valleys with a barrier of under 15 meV between them count as one. Where two bands cross, the interpolation can make the crossing look like a valley.", "The sums count the calculated bands' states within 1.2 eV of the band edges, with BoltzTraP2's limit on the Fermi function's argument (fd._FD_XMAX) set to 60. For the second set, our script finds the mean squared velocity at each energy in bins of 0.005 meV, on up to eight randomly shifted k-meshes.", "BoltzTraP2 interpolated the bands from 482 k-points that symmetry leaves distinct, and misses further points near the edges by about 1 meV. The crystal's lattice planes lie up to 11.0 Å apart, so each k-point near a band edge was put on a line of 16 across the zone, at right angles to those planes. As a check, the sums were repeated with lines of half as many, and with a Fourier series that is smoother from one line to the next, each time with other random shifts. That changes the given tables of Seebeck coefficients and conductivities by 5% or less, with a coefficient's size taken as at least 86 μV/K and at most 500.", "The highest power factor is sought among the dopings of 10¹⁷ to 10²¹ per cm³ that give the coefficient the carriers' own sign, and leave the Fermi level within 0.5 eV of the gap. At 900 K it is still rising at one of those limits."]}, "run_times": {"this_property": ["r²SCAN single point, 2 runs (16 atoms): 11 s (32 k-points) and 20 s (120 k-points) on 4 vCPUs (AMD EPYC).", "r²SCAN single point with band energies (16 atoms, 32 k-points, bands at 43 k-points): 10 s on 16 vCPUs (AMD EPYC).", "r²SCAN single point with band energies, 2 runs (16 atoms, 32 k-points): 15 s (bands at 26 k-points) and 16 s (bands at 28 k-points) on 4 vCPUs (AMD EPYC).", "r²SCAN+SOC single point with band energies, 5 runs (16 atoms, 32 k-points): from 22 s (bands at 24 k-points) to 33 s (bands at 50 k-points) on 16 vCPUs, summing to 2.3 min.", "Gaussian-process model of a hybrid's correction to the bands, 4 runs: 1 to 2 s each on 4 vCPUs (Intel Xeon), summing to 6 s.", "HSE06+SOC single point with band energies, 4 runs (16 atoms, 12 k-points, light settings): from 73 s (bands at 9 k-points) to 95 s (bands at 12 k-points) on 32 vCPUs (AMD EPYC), summing to 5.5 min.", "HSE06+SOC single point with band energies, 8 runs (16 atoms, 12 k-points, light settings): from 54 s (bands at 2 k-points) to 25 min (bands at 73 k-points) on 32 vCPUs (Intel Xeon), summing to 1.9 h.", "BoltzTraP2, band interpolation and Boltzmann transport, 3 runs (16 atoms, 16 bands): from 21 s to 28 s (both of those: 482 irreducible k-points) on 4 vCPUs (AMD EPYC), summing to 71 s.", "BoltzTraP2, band interpolation and search for valleys (16 atoms, 16 bands, 107 irreducible k-points): 4 s on 4 vCPUs (AMD EPYC).", "Together these used 64 vCPU-hours."]}}